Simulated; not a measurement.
{"capacitor": "A film of tetragonal (P4mm) PbTiO₃ (001), 17 cation planes thick, ending in PbO, at the polar bulk's lattice, between TiN(001) electrodes", "model": "It's a periodic stack at 0 K, which starts as one domain with abrupt, coherent interfaces, though the search may move their outermost anions. One slab of the electrode joins the film's top to the next image's bottom, which shorts the capacitor. The cell's area is 15.0 Å², each plane has 1 of the film's cations, and the electrodes are strained onto it. All but three planes at each face of the film move sideways as one, so in its middle the octahedra can't tilt, nor the film polarise in its plane. Each electrode is centred on the fourfold axis of a simple perovskite's cell, and the stack is held to whatever symmetry it has.", "method": "Plane-wave PAW DFT in VASP 6.6.1 at 520 eV, with 6 irreducible k-points, Gaussian smearing of 0.15 eV and no spin. For each face the learned potential PET-MAD proposed structures, from the registries that keep a simple perovskite's fourfold axis, at one orientation of the electrode. The whole stack's atoms and its third cell vector were then relaxed in r²SCAN+rVV10, with PET-MAD proposing the steps. Every other method is a single point on that structure. A barrier is the distance from the Fermi level to the film's band edge, extrapolated to its outermost cations along the straight line of the electrostatic potential at its middle's atoms, whose slope is the field. In a polar (001) fluorite that line is fitted with a tail from each face, which falls to 31% a plane, so its field is the one that the middle would have without the faces' distortions. r²SCAN+rVV10's edges are those of a crystal that repeats the film's middle, on a Γ-centred mesh and without spin–orbit coupling. Each other method's edges are those, moved by its difference from r²SCAN+rVV10 in the bulk. r²SCAN+rVV10, PBEsol, LDA and RPBE, whose gaps are too small, are each self-consistent in the whole stack, as is TASK, whose gap is wider. The values with HSE06's edges keep r²SCAN+rVV10's potential and Fermi level in the stack. HSE06's shift of the bulk's edges is calculated with the PAW file Pb_d, and everything else with Pb_d_GW. The polarisation is the Berry phase of the crystal that repeats the middle, and the displacement field adds the electrons' response to the film's field, by PBEsol's optical permittivity. A layer's offset is null where it lacks a fifth or more of the bulk's anions. A contact is a pair within 1.2 times the sum of its covalent radii, and isn't a bond where anions lie between two metals.", "known_errors": "These ideal interfaces miss our marks against measured ones, which are rough, oxidised and full of defects. Our 52 barriers with HSE06's edges are a mean of 0.6 eV (28%) off, counting three that we couldn't calculate as wholly wrong, and their changes between electrodes 0.47 eV (94%), with 71% of signs right. In GaN the Fermi level always came out too near the valence band, by up to 1.2 eV. In our own tests, HSE06 in the whole stack differed from its edges alone by a mean of 0.15 eV, and by up to 0.7 (25%). An electrode twice as thick moved two stacks' barriers by up to 0.07 eV (3%), and Quantum ESPRESSO matched VASP's PBEsol barriers to a mean of 0.01 eV (under 1%). The barriers' changes on switching also miss our mark. Eight are a mean of 0.7 eV (130%) from measured ones, which is worse than guessing no change. SrRuO₃'s screening length on BaTiO₃ is 2.1 and 3.4 times two measured ones. An electrode twice as thick moved two stacks' changes by 0.05 eV (14 and 10%). Faces of nearly the same energy can have very different barriers, and the search can miss a lower one. Between HfO₂, Hf₀.₅Zr₀.₅O₂ and ZrO₂ on one electrode, beyond the usual shift between those films, 30% of the barriers differed by over 0.25 eV (14% of their mean), and the worst by 2.5 eV, which can reverse the change on switching. So such a difference may come from the face that was found, and not from the film or electrode.", "numerical_checks": "The relaxation took 10 DFT points, and left a largest force of 0.026 eV/Å. A single point with spin ended with moments of up to 0.14 µB, on Pb, and an energy 0.008 eV a cell lower. A finer k-mesh moves PBEsol's barriers by up to 0.058 eV (3.4% of its gap), and the voltage across the film from 0.025 to 0.031 V (by 24%). Spin moves r²SCAN+rVV10's barriers by up to 0.002 eV (0.1% of its gap), and the voltage across the film from 0.035 to 0.035 V (by 1%).", "doubts": ["The electrode is strained by up to 8.1%.", "Some of these results are doubtful; see the notes after them."], "the_film's_bulk": {"lattice": "stress-free", "atoms_in_its_cell": 5, "that_cell's_r²SCAN+rVV10_edges_A": [3.879, 3.879, 4.179], "angles_deg": [90.0, 90.0, 90.0], "gaps_eV": {"r²SCAN+rVV10": 2.04, "PBEsol": 1.7, "LDA": 1.64, "RPBE": 1.78, "TASK": 2.55, "HSE06": 2.94}, "the_polar_phase's_r²SCAN+rVV10_polarisation_across_the_film_uC_per_cm2": 91.8, "its_PBEsol_optical_permittivity": 6.77}, "the_electrodes": {"crystal": "rock-salt TiN", "face": "TiN(001)", "r²SCAN+rVV10_bulk_a_b_c_A": [4.222, 4.222, 4.222], "principal_strains_to_fit_the_film_percent": [-8.1, -8.1], "atomic_planes": 5, "atoms_in_its_first_plane": {"Ti": 2, "N": 2}}, "on_switching": {"about": "The downward state is the upward one inverted. Each electrode keeps one registry in both polarities, but its bonding can change. The effective screening length is ε₀ times the barrier's change over the displacement field's, and is negative where that bonding outweighs the imperfect screening.", "either_electrode": {"electron_barrier_with_the_polarisation_pointing_away_less_towards_it_eV": {"the_methods_agree_in_sign": "too close to tell", "PBEsol_on_a_finer_k-mesh": -0.03, "r²SCAN+rVV10_with_spin": -0.03}}}, "polarised_upwards": {"outcome": "It stays polar, with 101% of the bulk's polarisation across its middle.", "between_the_outermost_cation_planes_A": 33.26, "r²SCAN+rVV10_in_the_middle": {"upward_polarisation_of_its_structure_at_no_field_uC_per_cm2": 92.4, "upward_displacement_field_uC_per_cm2": 92.4, "strain_across_the_film_percent": 0.1}, "r²SCAN+rVV10_cation_planes_from_the_bottom": {"height_A": [0.0, 1.91, 4.19, 6.11, 8.37, 10.3, 12.55, 14.48, 16.73, 18.66, 20.91, 22.84, 25.07, 27.01, 29.22, 31.16, 33.26], "cations'_offset_above_their_layer's_anions_A": [0.63, 0.39, 0.52, 0.36, 0.5, 0.35, 0.48, 0.35, 0.48, 0.34, 0.47, 0.34, 0.46, 0.33, 0.42, 0.32, 0.29], "that_offset_in_the_bulk_A": [0.47, 0.34, 0.47, 0.34, 0.47, 0.34, 0.47, 0.34, 0.47, 0.34, 0.47, 0.34, 0.47, 0.34, 0.47, 0.34, 0.47], "states_at_the_Fermi_level_per_eV_and_cation": [0.095, 0.49, 0.0086, 0.3, 0.0025, 0.19, 0.0015, 0.13, 0.0015, 0.13, 0.0022, 0.19, 0.0047, 0.32, 0.034, 0.56, 0.37], "cations'_mean_Bader_charge_e": [1.32, 2.25, 1.42, 2.27, 1.42, 2.28, 1.42, 2.28, 1.43, 2.28, 1.43, 2.28, 1.43, 2.28, 1.42, 2.26, 1.03]}, "r²SCAN+rVV10_interfaces": {"bottom": {"outermost_cations_to_the_electrode's_first_plane_A": 2.95, "that_plane's_buckling_A": 0.92, "outermost_non-metals'_heights_beyond_those_cations_A": {"O": [0.63]}, "contacts_from_the_film_to_the_electrode": [{"pair": "O–Ti", "per_nm2": 6.6, "shortest_and_mean_A": [1.77, 1.77]}, {"pair": "Pb–Ti", "per_nm2": 33.2, "shortest_and_mean_A": [3.31, 3.57]}], "Bader_charge_of_the_electrode's_nearer_half_e_per_nm2": 3.26, "outermost_non-metals'_mean_Bader_charges_e": {"O": -1.21}, "search": "Of 4 structures relaxed on PET-MAD, no other was distinct and low enough to try in DFT."}, "top": {"outermost_cations_to_the_electrode's_first_plane_A": 2.81, "that_plane's_buckling_A": 0.32, "outermost_non-metals'_heights_beyond_those_cations_A": {"O": [-0.29]}, "contacts_from_the_film_to_the_electrode": [{"pair": "Pb–Ti", "per_nm2": 6.6, "shortest_and_mean_A": [2.96, 2.96]}], "Bader_charge_of_the_electrode's_nearer_half_e_per_nm2": -0.4, "outermost_non-metals'_mean_Bader_charges_e": {"O": -1.19}, "search": "Of 4 structures relaxed on PET-MAD, no other was distinct and low enough to try in DFT."}}, "r²SCAN+rVV10_structure": {"formula": "Pb9O25Ti18N10", "cell_A": [[3.879, 0.0, 0.0], [0.0, 3.879, 0.0], [0.0, 0.0, 48.064]], "atoms_x_y_z_A": "N 1.94 1.94 -5.48; N 0.00 0.00 -5.31; Ti 1.94 0.00 -5.28; Ti 0.00 1.94 -5.28; Ti 0.00 0.00 -3.31; N 1.94 0.00 -3.06; N 0.00 1.94 -3.06; Ti 1.94 1.94 -2.39; O 1.94 1.94 -0.63; Pb 0.00 0.00 0.00; O 1.94 0.00 1.52; O 0.00 1.94 1.52; Ti 1.94 1.94 1.91; O 1.94 1.94 3.67; Pb 0.00 0.00 4.19; O 1.94 0.00 5.75; O 0.00 1.94 5.75; Ti 1.94 1.94 6.11; O 1.94 1.94 7.87; Pb 0.00 0.00 8.37; O 1.94 0.00 9.95; O 0.00 1.94 9.95; Ti 1.94 1.94 10.30; O 1.94 1.94 12.06; Pb 0.00 0.00 12.55; O 1.94 0.00 14.14; O 0.00 1.94 14.14; Ti 1.94 1.94 14.48; O 1.94 1.94 16.25; Pb 0.00 0.00 16.73; O 1.94 0.00 18.32; O 0.00 1.94 18.32; Ti 1.94 1.94 18.66; O 1.94 1.94 20.43; Pb 0.00 0.00 20.91; O 1.94 0.00 22.51; O 0.00 1.94 22.51; Ti 1.94 1.94 22.84; O 1.94 1.94 24.62; Pb 0.00 0.00 25.07; O 1.94 0.00 26.68; O 0.00 1.94 26.68; Ti 1.94 1.94 27.01; O 1.94 1.94 28.79; Pb 0.00 0.00 29.22; O 1.94 0.00 30.84; O 0.00 1.94 30.84; Ti 1.94 1.94 31.16; O 1.94 1.94 32.97; Pb 0.00 0.00 33.26; N 1.94 0.00 35.92; N 0.00 1.94 35.92; Ti 0.00 0.00 36.22; Ti 1.94 1.94 36.24; Ti 1.94 0.00 38.29; Ti 0.00 1.94 38.29; N 1.94 1.94 38.30; N 0.00 0.00 38.38; Ti 1.94 1.94 40.40; N 1.94 0.00 40.52; N 0.00 1.94 40.52; Ti 0.00 0.00 40.67"}}, "notes_on_the_results": {"doubts": ["In this stack, in r²SCAN+rVV10 a band edge at a face is past the Fermi level, so carriers have spilled into the film and fill its middle. "]}, "run_times": ["r²SCAN+rVV10 relaxation of the film's bulk crystal in VASP (5 atoms): 538 s on 32 vCPUs (AMD EPYC).", "r²SCAN+rVV10, PBEsol, LDA, RPBE, TASK band edges of the film's bulk crystal in VASP (5 atoms): 48 s on 32 vCPUs (AMD EPYC).", "r²SCAN+rVV10, HSE06 band edges of the film's bulk crystal in VASP (5 atoms): 689 s on 32 vCPUs (AMD EPYC).", "r²SCAN+rVV10 Berry phases and PBEsol optical permittivity of the film's bulk crystal in VASP (5 atoms): 880 s on 32 vCPUs (AMD EPYC).", "r²SCAN+rVV10 relaxation of an electrode's bulk crystal in VASP (8 atoms): 752 s on 16 vCPUs (AMD EPYC).", "search for an interface's structure with the learned potential PET-MAD, 2 runs (37 atoms): 37 to 45 s each on 8 vCPUs (AMD EPYC, Intel Xeon).", "first relaxation of a capacitor with the learned potential PET-MAD (62 atoms): 11 s on 8 vCPUs (AMD EPYC).", "r²SCAN+rVV10 relaxation of a capacitor in VASP, with steps from PET-MAD, 2 runs (62 atoms): 965 to 2,028 s each on 32 vCPUs (AMD EPYC).", "r²SCAN+rVV10 single point of a capacitor in VASP, with Bader charges by critic2, 2 runs (62 atoms): 373 to 394 s each on 32 vCPUs (AMD EPYC).", "PBEsol, LDA, RPBE single points of a capacitor in VASP (62 atoms): 390 s on 32 vCPUs (AMD EPYC).", "PBEsol single point of a capacitor in VASP (62 atoms): 496 s on 32 vCPUs (AMD EPYC).", "r²SCAN+rVV10 single point of a capacitor with spin in VASP (62 atoms): 776 s on 32 vCPUs (AMD EPYC).", "TASK single point of a capacitor in VASP (62 atoms): 414 s on 32 vCPUs (Intel Xeon).", "r²SCAN+rVV10 band edges and Berry phase of a crystal that repeats the film's middle in VASP (5 atoms): 382 s on 32 vCPUs (Intel Xeon)."]}